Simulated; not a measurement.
{"series": "Core levels of the hydroxylated (100) faces of Si and Ge", "what_changes": "the share of Ge", "about": "These values are gathered from the members' own records, and the series may have further members that aren't given here. A pair of members is compared in the methods that have both. The methods disagree on it if two put it in opposite orders, each by more than any stated margin, and it's otherwise too close to tell if one is within that margin. Signs are counted likewise. A percentage is null where the mean size is within the margin. Agreement between methods doesn't show that they're right.", "quantities": [{"quantity": "O 1s binding energy from the clean face's vacuum level, in eV", "methods_and_checks": ["Plane-wave PAW DFT in VASP 6.6.1, as the difference of total energies with and without a core hole, corrected on a surface for the hole's periodic images. Each functional takes the same structure, which r²SCAN+rVV10 in our DFT code relaxed, mostly from a learned potential's proposal. Each element's binding energies are tied to one measured line, so the functionals' agreement on their size shows little, and it's their changes between members that test them. The runs have a frozen core, and on our test molecules r²SCAN's 2p shifts of Al, Si, P and S were on average 6 to 7% larger than all-electron PySCF's, by up to 0.6 eV, and some metals' were off by as large a share or more. A small shift whose initial- and final-state parts nearly cancel can be off by a larger one. A member with unlike atoms of an element gives the sort that its note names. Unless the quantity names an element, that atom can be of another element from one member to the next, as the one that binds comes first. Outside metals each face has its own zero, its vacuum level, so a change of binding energy between faces includes that of their potentials, and spectra wouldn't show it as it stands. Members can differ in their site and coverage, and their own records have the known errors."], "members": [{"member": "Si(100)-(2×1), with one OH and one H on each dimer, and every OH on the same side of the row", "note": "1s of O bonded to H and Si", "r²SCAN": 536.6, "HSE06": 536.57, "PBEsol": 536.57}, {"member": "Si₀.₅Ge₀.₅(100), with OH on each dimer's Si and H on its Ge, on alternate sides of the row", "note": "1s of O bonded to H and Si", "r²SCAN": 536.54, "HSE06": 536.5, "PBEsol": 536.49}, {"member": "Ge(100)-(2×1), with one OH and one H on each dimer, and every OH on the same side of the row", "note": "1s of O bonded to H and Ge", "r²SCAN": 536.06, "HSE06": 536.06, "PBEsol": 536.06}], "agreement": {"margin": 0.1, "all methods": {"on_each_member's_sign": {"agree": 3, "disagree": 0}, "on_each_pair's_order": {"agree": 2, "disagree": 0, "too_close_to_tell": 1}}, "HSE06 against r²SCAN": {"on_each_member's_sign": {"agree": 3, "disagree": 0}, "on_each_pair's_order": {"agree": 2, "disagree": 0, "too_close_to_tell": 1}, "mean_difference": -0.0233, "mean_absolute_difference_as_percent_of_the_mean_size": 0.0, "mean_absolute_difference_in_changes_between_members_as_percent_of_their_mean_size": 7.4}, "PBEsol against r²SCAN": {"on_each_member's_sign": {"agree": 3, "disagree": 0}, "on_each_pair's_order": {"agree": 2, "disagree": 0, "too_close_to_tell": 1}, "mean_difference": -0.0267, "mean_absolute_difference_as_percent_of_the_mean_size": 0.0, "mean_absolute_difference_in_changes_between_members_as_percent_of_their_mean_size": 9.3}}}, {"quantity": "shift from the substrate's own line, of a top atom of the substrate's cation, metal or semiconductor, in eV", "methods_and_checks": ["Plane-wave PAW DFT in VASP 6.6.1, as the difference of total energies with and without a core hole, corrected on a surface for the hole's periodic images. Each functional takes the same structure, which r²SCAN+rVV10 in our DFT code relaxed, mostly from a learned potential's proposal. Each element's binding energies are tied to one measured line, so the functionals' agreement on their size shows little, and it's their changes between members that test them. The runs have a frozen core, and on our test molecules r²SCAN's 2p shifts of Al, Si, P and S were on average 6 to 7% larger than all-electron PySCF's, by up to 0.6 eV, and some metals' were off by as large a share or more. A small shift whose initial- and final-state parts nearly cancel can be off by a larger one. A member with unlike atoms of an element gives the sort that its note names. Unless the quantity names an element, that atom can be of another element from one member to the next, as the one that binds comes first. Outside metals each face has its own zero, its vacuum level, so a change of binding energy between faces includes that of their potentials, and spectra wouldn't show it as it stands. Members can differ in their site and coverage, and their own records have the known errors."], "members": [{"member": "Si(100)-(2×1), with one OH and one H on each dimer, and every OH on the same side of the row", "note": "2p3/2 of Si bonded to O and 3 Si", "r²SCAN": 0.98, "HSE06": 0.97, "PBEsol": 0.88}, {"member": "Si₀.₅Ge₀.₅(100), with OH on each dimer's Si and H on its Ge, on alternate sides of the row", "note": "2p3/2 of Si bonded to O and 3 Ge", "r²SCAN": 0.93, "HSE06": 0.91, "PBEsol": 0.83}, {"member": "Ge(100)-(2×1), with one OH and one H on each dimer, and every OH on the same side of the row", "note": "3d5/2 of Ge bonded to O and 3 Ge", "r²SCAN": 0.51, "HSE06": 0.52, "PBEsol": 0.47}], "agreement": {"margin": 0.1, "all methods": {"on_each_member's_sign": {"agree": 3, "disagree": 0}, "on_each_pair's_order": {"agree": 2, "disagree": 0, "too_close_to_tell": 1}}, "HSE06 against r²SCAN": {"on_each_member's_sign": {"agree": 3, "disagree": 0}, "on_each_pair's_order": {"agree": 2, "disagree": 0, "too_close_to_tell": 1}, "mean_difference": -0.00667, "mean_absolute_difference_as_percent_of_the_mean_size": 1.7, "mean_absolute_difference_in_changes_between_members_as_percent_of_their_mean_size": 6.4}, "PBEsol against r²SCAN": {"on_each_member's_sign": {"agree": 3, "disagree": 0}, "on_each_pair's_order": {"agree": 2, "disagree": 0, "too_close_to_tell": 1}, "mean_difference": -0.08, "mean_absolute_difference_as_percent_of_the_mean_size": 9.9, "mean_absolute_difference_in_changes_between_members_as_percent_of_their_mean_size": 12.8}}}]}